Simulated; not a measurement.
{"formula": "GaV4S8", "space_group": "F-43m", "property": "relaxed structure and ground state", "method": {"name": "AM05", "program": "VASP 6.6.1", "in_general": "The crystal is relaxed with density functional theory in VASP, a plane-wave PAW code, using AM05, a GGA functional, with spin. DFT starts from a learned potential's guess (PET-MAD or PET-OMat) where that lies near the starting structure, and from the starting structure too where the guess goes far. A few collinear magnetic orders are tried wherever a moment survives, and the relaxation keeps the starting symmetry unless such an order lowers it. All this is at 0 K, for perfectly ordered crystals, without zero-point energy, spin–orbit coupling, a Hubbard U or long-range dispersion forces. VASP gives the energies, forces and stresses, and our own optimiser moves the atoms and the cell, with the stress corrected for the finite cutoff.", "caveats": ["The ground state's runs didn't search the filling of the open d or f shell, so a state of lower energy, perhaps with a gap, may have been missed."]}, "caution": "Some of these results are doubtful; see the notes after them.", "structure": {"cell": {"a": 9.521}, "sites": [["Ga", "4a", 0, 0, 0], ["V", "16e", 0.3962, 0.3962, 0.3962], ["S", "16e", 0.1376, 0.1376, 0.1376], ["S", "16e", 0.63, 0.63, 0.63]], "relaxed_in": "AM05", "starting_structure": "a measured one from the Crystallography Open Database", "before_relaxation": {"space_group": "F-43m", "cell": {"a": 9.661}, "sites": [["Ga", "4a", 0, 0, 0], ["V", "16e", 0.394, 0.394, 0.394], ["S", "16e", 0.1358, 0.1358, 0.1358], ["S", "16e", 0.6293, 0.6293, 0.6293]]}}, "values": {"volume_Å3_per_atom": 16.6, "density_g_per_cm3": 4.08, "band_gap_eV": 0.0, "magnetic_order": "ferromagnetic", "net_spin_moment_μB_per_formula_unit": 0.39, "largest_atomic_spin_moment_μB": 0.08}, "measured": ["Measured at an unlisted temperature: a = 9.661 Å (Pocha et al., Chemistry of Materials 12, 2882, 2000; COD 4002263). The relaxed volume is 4.3% smaller. In the measured cell, the relaxed fractional coordinates put every atom within 0.04 Å of its measured place."], "notes_on_the_results": {"notes": ["Relaxed GaV₄S₈: space group F-43m, 13 atoms in the primitive cell, 16.60 Å³ per atom, 4.08 g/cm³", "Neighbours: Ga has 4 S at 2.27 Å [GaS₄ tetrahedron]. V has 6 S (3 at 2.25 and 3 at 2.50 Å) and 3 V at 2.79 Å [VS₆ octahedron, uneven bonds, angles 74 to 102°]. S1 has 1 Ga at 2.27 Å and 3 V at 2.50 Å. S2 has 3 V at 2.25 Å.", "Elemental S couldn't be calculated in AM05, so there is no formation energy.", "Magnetism: undecided, since the lowest states are too close to rank with confidence. One has no moments, and the results here are for another, which is ferromagnetic, with a net moment of 0.39 μB per formula unit (μ₀M = 0.021 T). The moments within atomic spheres, whose radii are about 0.4 of each atom's shortest bond and so grow with it, are V 0.08 μB. DFT often gives a metal weak moments that the real one lacks, so these may not be real.", "This is the lowest state found from six collinear starts. On the structure relaxed from parallel spins, rougher runs with fewer k-points give the states these energies in meV per V: parallel, 0; no moments, +0.7. With the full k-points, and relaxed only where that promised a gain, the best other state lies 0.4 meV per V higher.", "Band gap (AM05): none, so it is a metal. The density of states at the Fermi level, averaged over about 0.1 eV, is 0.63 per eV per atom. Its spin polarisation is 19%, in favour of the majority spin. It isn't a half-metal: the minority spin has a gap of 0.15 eV, but the Fermi level lies 0.16 eV above it."]}, "run_times": {"this_calculation": ["VASP, AM05 single point, 8 runs (13 atoms): from 39 s (5×5×5 k-mesh, light settings) to 1.8 min (6×6×6 k-mesh, spin-polarised) on 16 vCPUs, summing to 9.8 min.", "VASP, AM05 single point, 3 runs (26 atoms, 64 k-points, spin-polarised, light settings): 3.4 to 3.9 min each on 32 vCPUs (AMD EPYC), summing to 11 min.", "The learned potential PET-OMat, finite-difference Hessian to precondition DFT's relaxation, 2 runs (13 atoms): 12 to 15 s each on 4 vCPUs (AMD EPYC).", "VASP, AM05 relaxation, 2 runs (13 atoms, 5×5×5 k-mesh, spin-polarised, 4 steps): 4.2 to 4.4 min each on 16 vCPUs (AMD EPYC).", "VASP, AM05 single point with band energies (13 atoms, 6×6×6 k-mesh, bands at 32 k-points, spin-polarised): 4.3 min on 16 vCPUs (AMD EPYC).", "Together these used 12 vCPU-hours."]}}